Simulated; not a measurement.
{"formula": "B2CS", "space_group": "I-42d", "property": "point defect", "of": {"defect": "Be on B's site"}, "method": {"name": "HSE06 supercell at one k-point, with the atoms held where r²SCAN left them after a search in PBEsol, and corrected for its size", "program": "VASP 6.6.1, with our DFT code for the band gap and the permittivities, and pydefect 0.10.1 for the correction"}, "notes": ["Charges from +1 to −1 were calculated, in a supercell of 96 atoms whose images lie 9.7 Å apart. There, at one mean-value k-point, away from Γ, VASP relaxed nine defect structures with PBEsol, and then, with r²SCAN, the best at each charge that the defect held. A relaxation stops, often at its first step in the second functional, once it is predicted to gain under 4 meV more in the first or 8 meV in the second, and that gain is counted. One that runs out of steps may have up to 50 meV left. The size correction (after Kumagai and Oba) uses a static permittivity of 8.2 to 9.3 by axis.", "Only the nearest neighbours are listed, so longer bonds may be left out.", "The remaining notes are on the crystal's structure and ground state.", "The gap in r²SCAN is typically 20 to 30% too narrow, by our tests."], "caution": "Some of these results are doubtful; see the notes after them.", "values": {"host_band_gap_eV": 2.22, "stable_charges": [0, -1], "transition_levels": [{"charges": "0/-1", "above_valence_band_eV": null, "below_conduction_band_eV": null}]}, "structure": {"cell": {"a": 4.149, "c": 8.201}, "sites": [["B", "8d", 0.1853, 0.25, 0.125], ["C", "4a", 0, 0, 0], ["S", "4b", 0, 0, 0.5]], "relaxed_in": "r²SCAN", "starting_structure": "a calculated one from the Alexandria database"}, "ground_state": {"method": "r²SCAN", "program": "our DFT code", "energy_above_hull_meV_per_atom": 75, "magnetic_order": "none"}, "notes_on_the_results": {"notes": ["VASP then ran HSE06 on two of the defect's structures and on the perfect cell, with the atoms held. Those are the states that were stable in r²SCAN or might become so, and the hybrid hasn't tested any other charge. The valence-band top is the perfect cell's highest level, moved by r²SCAN's step from its k-point to the true top, and the gap of 2.2 eV is HSE06's by our DFT code.", "A carrier is widely spread in the hybrid. In so small a cell its exchange with itself and the size correction then make its level too deep, so that isn't settled. In our tests such acceptors came out 0.15 to 0.35 eV deeper than measured.", "As the Fermi level rises through the gap, the defect's charge goes from 0 to −1. (0/−1) isn't settled, and came out 0.19 eV above the valence-band top and 2.03 eV below the conduction-band bottom. No positive state was found to be stable in the gap.", "Counting from the valence-band top, the study from r²SCAN's energies, in the same gap, has (0/−1) shallow, about 0.072 eV from the valence-band top by a hydrogen-like model.", "At a charge of −1, it has 2 C at 1.77 Å and 2 S at 2.04 Å, where B had 2 C at 1.65 Å and 2 S at 1.96 Å. At a charge of 0, with one unpaired electron, it has 2 C at 1.77 to 1.84 Å and 2 S at 2.01 Å, where B had 2 C at 1.65 Å and 2 S at 1.96 Å.", "At a charge of 0 a carrier has a wide orbital, which in so small a cell gains up to 0.15 eV too much by exchange with itself, so it may be bound that much less."], "on_the_method": {"known_error": "Only two deep acceptors' levels were checked, which were 0.06 and 0.13 eV deeper than measured."}}, "run_times": {"this_property": ["Our DFT code, r²SCAN single point (8 atoms, 128 k-points): 4 s on 4 vCPUs (Intel Xeon).", "Our DFT code, HSE06 single point with band energies (8 atoms, 147 k-points, bands at 1 k-point): 2.6 min on 16 vCPUs (Intel Xeon).", "Our DFT code, r²SCAN single point with band energies (8 atoms, 245 k-points, bands at 4 k-points): 5 s on 4 vCPUs (Intel Xeon).", "Our DFT code, r²SCAN DFPT Γ-point phonons, permittivity and Born charges with their ground state (8 atoms, 200 k-points, 11×11×11 k-mesh for the density and further k-points of its own for the field's response): 18 s on 16 vCPUs (AMD EPYC).", "pydefect, finite-size charge corrections, 14 runs: 2 to 3 s each on 4 vCPUs, summing to 31 s.", "Its runs, timed or not, include those on the perfect crystal, and the semilocal search for the defect's structures."]}}